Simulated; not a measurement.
{"formula": "Mg4Sb2O9", "space_group": "P-3c1", "property": "point defect", "of": {"defect": "Al on Mg's site", "site": ["Mg", "4d", "1/3", "2/3", 0.0175]}, "method": {"name": "r²SCAN supercell at one k-point, searched from several starting structures in PBEsol, corrected for its size, and set against HSE06's band edges", "program": "VASP 6.6.1, with our DFT code for the band edges and the permittivity, and pydefect 0.10.1 for the correction"}, "notes": ["Charges from +1 to −1 were calculated, in a supercell of 120 atoms whose images lie 10.3 Å apart. There, at one mean-value k-point, away from Γ, VASP relaxed eleven defect structures with PBEsol, and then, with r²SCAN, the best at each charge that the defect held. A relaxation stops, often at its first step in the second functional, once it is predicted to gain under 4 meV more in the first or 8 meV in the second, and that gain is counted. One that runs out of steps may have up to 50 meV left. The size correction (after Kumagai and Oba) uses a static permittivity of 8.3 to 11.1 by axis. Of two sites it is on the one that is lowest at a charge of +1, by 0.07 eV in PBEsol. Its other charges were started only there, and on another site its levels may differ.", "The remaining notes are on the crystal's structure and ground state.", "The gap in r²SCAN is typically 20 to 30% too narrow, by our tests."], "caution": "Some of these results are doubtful; see the notes after them.", "structure": {"cell": {"a": 5.169, "c": 13.962}, "sites": [["Mg", "4d", "1/3", "2/3", 0.0175], ["Mg", "4d", "1/3", "2/3", 0.3131], ["Sb", "4c", 0, 0, 0.1441], ["O", "6f", 0.2864, 0, 0.25], ["O", "12g", 0.0288, 0.3525, 0.9144]], "relaxed_in": "r²SCAN", "starting_structure": "a calculated one from the Alexandria database"}, "values": {"host_band_gap_eV": 4.82, "stable_charges": [1, 0], "further_charges_may_be_stable": true, "transition_levels": [{"charges": "+1/0", "above_valence_band_eV": null, "below_conduction_band_eV": null}], "formation_energy_with_fermi_level_at_valence_band_top_eV": {"+1": -2.44, "0": null}, "formation_energy_with_fermi_level_in_mid_gap_eV": -0.03, "growth_for_these_energies": {"favours_the_defect": "most", "chemical_potentials_from_elements_at_0_K_eV": {"Al": -5.22, "Mg": -3.91}, "in_equilibrium_with": ["solid MgSb₂O₆ from the Materials Project", "solid MgAl₂O₄ from the Materials Project", "solid MgSb₂O₄ from the Materials Project"]}, "unpaired_electrons": {"+1": 0, "0": 1}}, "ground_state": {"method": "r²SCAN", "program": "our DFT code", "energy_above_hull_meV_per_atom": 0, "magnetic_order": "none"}, "notes_on_the_results": {"notes": ["Aligned by the mean electrostatic potential, HSE06's valence-band top lies 0.87 eV below r²SCAN's, and its conduction-band bottom 0.27 eV above r²SCAN's, whose gap is 3.68 eV with the supercell's settings. These values leave out spin–orbit coupling, which hardly changes the ground state's gap. Unless it is said below, a deep level stays put while those edges move, so its depth changes by that edge's shift.", "It isn't known whether the defect can turn negative.", "At a charge of +1, it has 6 O at 1.94 to 2.01 Å, where Mg had 6 O at 2.06 to 2.15 Å. At a charge of 0 the defect has the localised electron. 30% of its orbital is on one Sb, with 52% in all on four O nearby. The Sb's 6 bonds to O, of 1.93 to 2.09 Å, lengthen by between 0.08 and 0.17 Å.", "The following capture's numbers are only for information, and aren't settled, since the energy of one of its two charges isn't. At a charge of 0 the defect can capture a hole from the valence-band top, which frees 4.13 eV. The atoms then move, by 2.1 amu^½ Å in mass-weighted distance, and give 1.45 eV to phonons, so the emission peaks at 2.68 eV. Of that relaxation, 0.28 eV is the correction for the cell's size, mostly for the ions' polarisation beyond it. The motion and its forces are only those within the cell. By the forces that set off that motion, the phonons' mean energy is 65 meV, and so the Huang–Rhys factor is 22. That makes the band 0.73 eV wide at half its height in the cold, and 0.79 eV at 300 K. The two states' parabolas cross 1.2 eV up, which is the classical barrier to capture without light. Any error in HSE06's gap passes into these energies.", "At a charge of −1 the extra electrons spread widely from each of the search's usual starting structures that settled in PBEsol, whose conduction band lies too low. So four distorted starting structures were relaxed again at a k-point where that band lies 0.70 eV higher. The lowest structure that kept those electrons localised gave no such state back at the usual k-point, with its atoms held. A DX centre isn't ruled out.", "At a charge of 0 the electron is loosely trapped. In our tests such ones came out up to 1.1 eV deeper than in HSE06, so that charge's energy and levels aren't settled.", "These numbers aren't settled, and are only for information. With the Fermi level at the valence-band top, the formation energy came out at 1.69 eV at a charge of 0. A localised carrier's energy is from an orbital of the distorted cell without it, and moves with its band edge from r²SCAN to HSE06. Counted from the valence-band top, the runs put the level (+1/0) at 4.13 eV.", "O₂ is taken as no richer than at 1000 K and 1 bar, and all else is at 0 K. With the Fermi level less than 2.44 eV above the valence-band top its energy is below zero, so it would form until it had pushed the Fermi level back.", "Only the nearest neighbours are listed, so longer bonds may be left out. HSE06 often makes so wide a gap too narrow, by a few tenths of an eV or, in the widest, by over 2 eV, so levels may lie further from one edge or both than is given, and one just inside the true gap may be missed. The edges' error also passes into the formation energies of charged states, and of those with a shallow or localised carrier."], "on_the_method": {"known_error": "Twenty donors' levels were 0.15 eV from measured ones on average, but the seven deeper than 0.1 eV were 0.4 off and the worst 1.4; formation energies were 0.5 eV off for Schottky and Frenkel pairs, nearly all in halides, and a like calculation of neutral oxygen vacancies was 0.8 eV off."}}, "run_times": {"this_property": ["Our DFT code, HSE06 single point (30 atoms, 36 k-points): 46 s on 16 vCPUs (AMD EPYC).", "Our DFT code, r²SCAN single point with band energies (30 atoms, 72 k-points, bands at 4 k-points): 16 s on 4 vCPUs (AMD EPYC).", "Our DFT code, r²SCAN DFPT Γ-point phonons, permittivity and Born charges with their ground state (30 atoms, 36 k-points, further k-points of its own for the field's response): 64 s on 16 vCPUs (AMD EPYC).", "pydefect, finite-size charge corrections, 15 runs: 2 to 5 s each on 4 vCPUs, summing to 52 s.", "Its runs, timed or not, include those on the perfect crystal, and any on an element, but not those behind its hull of competing phases."]}}